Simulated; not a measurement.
{"formula": "CoPd", "space_group": "Pmma", "property": "plasma frequency and Fermi velocity", "method": {"name": "r²SCAN", "program": "The DFT code and BoltzTraP2 26.3.1", "known_error": "In our tests on 28 metals, its plasma frequencies missed the measured ones by 13% in the median and were mostly too high, most of all in the magnets Fe and FeSn, at 1.7 and 2.6 times the measured."}, "notes": ["BoltzTraP2 interpolated the bands from 594 irreducible k-points. The sums over the Fermi surface are at 300 K, without spin–orbit coupling. The plasma frequency is Drude's, unscreened. All electrons are taken to have one mean free path λ, which isn't calculated. Correlations that make electrons heavier are left out.", "These are the figures of the magnetic order that is given, and can change much with that order.", "The remaining notes are on the crystal's structure and ground state.", "r²SCAN puts the magnetic metals Cr, Fe and Co too low in energy beside many of their compounds, so one that has been made can seem unstable, most of all where that element is among its competing phases.", "r²SCAN can give a metal moments that are too large, or that the real one lacks, and can choose the wrong order."], "values": {"plasma_frequency_eV": 6.26, "rms_fermi_velocity_1e5_m_per_s": 5.57, "resistivity_times_mean_free_path_1e-16_ohm_m2": 8.9, "lowest_plasma_frequency_eV": 6.01, "highest_plasma_frequency_eV": 6.58, "resistivity_times_mean_free_path_along_best_axis_1e-16_ohm_m2": 7.57, "resistivity_times_mean_free_path_along_worst_axis_1e-16_ohm_m2": 10.1, "spin_polarisation_of_current_percent": 52}, "structure": {"cell": {"a": 4.269, "b": 2.648, "c": 4.648}, "sites": [["Co", "2e", 0.25, 0, 0.1557], ["Pd", "2f", 0.25, 0.5, 0.6732]], "relaxed_in": "r²SCAN", "starting_structure": "a calculated one from the Open Quantum Materials Database"}, "ground_state": {"method": "r²SCAN", "program": "dft", "energy_above_hull_meV_per_atom": 56, "magnetic_order": "ferromagnetic"}, "notes_on_the_results": {"notes": ["The plasma frequency is 6.58 eV along b, 6.18 along a and 6.01 along c, with a root mean square of 6.26.", "The resistivity times λ is 7.57 × 10⁻¹⁶ Ω m² along b, 9.40 along a and 10.1 along c, with a harmonic mean of 8.90.", "The mean plasma frequency is 5.46 eV for the majority spin and 3.07 eV for the minority spin, which add in squares. In these sums the two spins have 0.13 and 0.51 states per eV and atom, with root-mean-square velocities of 10.9 and 3.05 × 10⁵ m/s. With one relaxation time, the current's spin polarisation is 52%, in favour of the majority spin."]}, "run_times": {"this_property": ["r²SCAN single point with band energies, 3 runs (4 atoms, 3,960 k-points, spin-polarised): from 9 s (bands at 236 k-points) to 18 s (bands at 594 k-points) on 16 vCPUs (AMD EPYC), summing to 43 s.", "BoltzTraP2, band interpolation and Boltzmann transport, 2 runs (4 atoms, 12 bands): 25 s (594 irreducible k-points) and 29 s (236 irreducible k-points) on 4 vCPUs (AMD EPYC).", "Together these used 15 vCPU-minutes."]}}